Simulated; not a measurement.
{"formula": "In3Te2Se", "space_group": "I4/mmm", "property": "plasma frequency and Fermi velocity", "method": {"name": "r²SCAN+rVV10", "program": "The DFT code and BoltzTraP2 26.3.1", "known_error": "In our tests on 28 metals, its plasma frequencies missed the measured ones by 13% in the median and were mostly too high, most of all in the magnets Fe and FeSn, at 1.7 and 2.6 times the measured."}, "notes": ["BoltzTraP2 interpolated the bands from 712 irreducible k-points. The sums over the Fermi surface are at 300 K, without spin–orbit coupling. The plasma frequency is Drude's, unscreened. All electrons are taken to have one mean free path λ, which isn't calculated. Correlations that make electrons heavier are left out."], "values": {"plasma_frequency_eV": 6.13, "rms_fermi_velocity_1e5_m_per_s": 9.6, "resistivity_times_mean_free_path_1e-16_ohm_m2": 12.9, "lowest_plasma_frequency_eV": 5.92, "highest_plasma_frequency_eV": 6.23, "resistivity_times_mean_free_path_along_best_axis_1e-16_ohm_m2": 12.6, "resistivity_times_mean_free_path_along_worst_axis_1e-16_ohm_m2": 13.5}, "structure": {"cell": {"a": 4.292, "c": 18.31}, "sites": [["In", "2a", 0, 0, 0], ["In", "4e", 0, 0, 0.3425], ["Te", "4e", 0, 0, 0.1672], ["Se", "2b", 0, 0, 0.5]], "relaxed_in": "r²SCAN+rVV10", "starting_structure": "a calculated one from the Alexandria database"}, "ground_state": {"method": "r²SCAN+rVV10", "program": "dft", "energy_above_hull_meV_per_atom": 76, "magnetic_order": "none"}, "notes_on_the_results": {"notes": ["The plasma frequency is 6.23 eV in the ab plane and 5.92 along c, with a root mean square of 6.13.", "The resistivity times λ is 12.6 × 10⁻¹⁶ Ω m² in the ab plane and 13.5 along c, with a harmonic mean of 12.9.", "The remaining notes are on the crystal's structure and ground state.", "The crystal's relaxation began in space group Cmcm with 12 atoms in the primitive cell, and ended within 0.03 Å of the higher symmetry of space group I4/mmm."]}, "run_times": {"this_property": ["r²SCAN+rVV10 single point with band energies, 2 runs (6 atoms, 243 k-points): 8 s (bands at 60 k-points) and 15 s (bands at 108 k-points) on 4 vCPUs (AMD EPYC).", "r²SCAN+rVV10 single point with band energies, 5 runs (6 atoms, 243 k-points): from 8 s (bands at 264 k-points) to 13 s (bands at 320 k-points) on 16 vCPUs (AMD EPYC), summing to 57 s.", "BoltzTraP2, band interpolation and Boltzmann transport, 4 runs (6 atoms, 3 bands): from 10 s (60 irreducible k-points) to 12 s (712 irreducible k-points) on 4 vCPUs (AMD EPYC), summing to 43 s.", "Together these used 20 vCPU-minutes."]}}